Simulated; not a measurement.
{"formula": "Cs4RbKAs2", "space_group": "P-6m2", "property": "relaxed structure and formation energy", "method": {"name": "r²SCAN+rVV10", "program": "dft"}, "notes": ["A learned potential took the relaxation's first steps, and DFT finished it. No distortion of lower symmetry was looked for, except any that an order of spins or orbitals brings, so the crystal may be unstable against one.", "The hull is built from a list of measured and predicted phases of these elements, in the same method. Most of those were relaxed by a learned potential and then loosely by DFT, which in a few left the potential's cell as it was.", "A label such as Cs1 counts that element's sites, in the structure's order.", "The formation energy is relative to bcc Cs, bcc Rb, bcc K and grey As.", "Our list of phases has no other structure of this formula, so none was compared."], "caution": "Some of these results are doubtful; see the notes after them.", "values": {"formation_energy_eV_per_atom": -0.466, "energy_above_hull_meV_per_atom": 1, "cohesive_energy_eV_per_atom": 1.84, "band_gap_eV": 0.26, "gap_is_direct": false, "least_direct_gap_eV": 0.52, "density_g_per_cm3": 3.82, "volume_Å3_per_atom": 43.82, "magnetic_order": "none", "dimensions_of_bonding": 3, "is_polar": false, "nearest_neighbours_Å": {"K–As": 3.45, "Rb–As": 3.45, "Cs–Cs": 3.78}, "neighbours": {"Cs1": "4 Cs (1 at 3.78 and 3 at 3.93 Å), 4 As (1 at 3.78 and 3 at 3.93 Å) and 3 K at 3.93 Å [CsAs₄ tetrahedron, angles 99 to 119°]", "Cs2": "4 Cs (1 at 3.78 and 3 at 3.93 Å), 4 As (1 at 3.79 and 3 at 3.93 Å) and 3 Rb at 3.93 Å [CsAs₄ tetrahedron, angles 99 to 119°]", "Rb": "3 As at 3.45 Å and 6 Cs at 3.93 Å", "K": "3 As at 3.45 Å and 6 Cs at 3.93 Å", "As1": "3 Rb at 3.45 Å and 8 Cs (2 at 3.78 and 6 at 3.93 Å)", "As2": "3 K at 3.45 Å and 8 Cs (2 at 3.79 and 6 at 3.93 Å)"}, "lowest_mixture_of_other_formulas": [{"formula": "Cs2KAs", "space_group": "P6_3/mmc", "share_of_atoms": 0.5, "formation_energy_eV_per_atom": -0.478, "structure_is_from": "OQMD"}, {"formula": "Cs2RbAs", "space_group": "P6_3/mmc", "share_of_atoms": 0.5, "formation_energy_eV_per_atom": -0.455, "structure_is_from": "OQMD"}], "energy_above_that_mixture_meV_per_atom": 1}, "structure": {"cell": {"a": 5.971, "c": 11.353}, "sites": [["Cs", "2g", 0, 0, 0.3334], ["Cs", "2h", "1/3", "2/3", 0.1664], ["Rb", "1e", "2/3", "1/3", 0], ["K", "1f", "2/3", "1/3", 0.5], ["As", "1a", 0, 0, 0], ["As", "1d", "1/3", "2/3", 0.5]], "relaxed_in": "r²SCAN+rVV10", "before_relaxation": {"source": "a calculated one from the Open Quantum Materials Database", "space_group": "P-6m2", "cell": {"a": 6.104, "c": 11.64}, "sites": [["Cs", "2g", 0, 0, 0.3342], ["Cs", "2h", "1/3", "2/3", 0.168], ["Rb", "1e", "2/3", "1/3", 0], ["K", "1f", "2/3", "1/3", 0.5], ["As", "1a", 0, 0, 0], ["As", "1d", "1/3", "2/3", 0.5]]}}, "notes_on_the_results": {"notes": ["With a gap as narrow as this crystal's, r²SCAN+rVV10 can put the wrong valley lowest, as it does in Ge.", "No moments survive from a start with parallel spins.", "The band gap is indirect, from M to Γ. The least direct gap lies at Γ.", "In r²SCAN+rVV10, a gap as narrow as this crystal's is often half the real one, or less."], "on_the_method": {"known_error": "On compounds with a large volume per atom in our tests, it missed measured formation enthalpies by 0.06 eV per atom and volumes by 1.7% on average. Its competing phases and elements may have used any of our builds. Put on one zero, their energies agreed within 0.13 meV per atom in nine of ten, but about one magnetic run in fifty ended in another state."}}, "run_times": {"relaxation_and_ground_state": ["The learned potential PET-MAD, first guess at the structure, which DFT may not use (8 atoms): 10 s on 4 vCPUs (Intel Xeon).", "r²SCAN+rVV10 single point, 3 runs (8 atoms): from 11 s (75 k-points, light settings) to 21 s (32 k-points, spin-polarised) on 4 vCPUs (Intel Xeon), summing to 51 s.", "r²SCAN+rVV10 relaxation (8 atoms, 75 k-points, 5 steps): 20 s on 4 vCPUs (Intel Xeon).", "r²SCAN+rVV10 relaxation (8 atoms, 196 k-points, 2 steps): 5 s on 16 vCPUs (AMD EPYC).", "r²SCAN+rVV10 single point with band energies (8 atoms, 81 k-points, bands at 57 k-points): 12 s on 16 vCPUs (Intel Xeon).", "r²SCAN+rVV10 single point with band energies, 2 runs (8 atoms, 81 k-points): 8 s (bands at 10 k-points) and 30 s (bands at 18 k-points) on 4 vCPUs.", "Together these used 12 vCPU-minutes."]}}